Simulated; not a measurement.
{"formula": "Tl2BaTiF8", "space_group": "P2/m", "property": "refractive index and optical absorption", "method": {"name": "r²SCAN by independent particles, moved to HSE06's gap, without excitons, local fields, phonons or spin–orbit coupling", "program": "dft", "known_error": "In our tests on 54 crystals with direct gaps over 1.2 eV, it missed the refractive index measured below the gap by 3% on average, while Abbe numbers were about a quarter too high, and absorption near the edge was often only half the measured."}, "notes": ["If p, d or f levels of Tl form a band edge, spin–orbit coupling mixes them, which can brighten a weak or forbidden transition, though not one that parity forbids, and can shrink the spread between polarisations.", "The onsets share the error of HSE06's gap. We have no test on such crystals, and in our tests on other compounds of early transition metals HSE06 was usually wider than the measured gap, mostly an edge of absorption, by 0.4 to 1.0 eV.", "In our tests on five halides of Tl or Pb, HSE06's gap with the coupling was 0.4 to 1.0 eV narrower than the measured one.", "Coordinates of k are in the reciprocal axes of the conventional cell.", "The remaining notes are on the crystal's structure and ground state.", "The gap of a halide in r²SCAN is typically 25 to 35% too narrow, by our tests."], "caution": "Some of these results are doubtful; see the notes after them.", "values": {"refractive_index_at_long_wavelengths": 1.7, "electronic_permittivity": 2.89, "refractive_index_at_589_nm": 1.73, "refractive_index_at_589_nm_by_polarisation": {"at 39° from a": 1.69, "at 45° from c": 1.76, "along b": 1.76}, "birefringence_at_long_wavelengths": 0.064, "birefringence_at_589_nm": 0.072, "abbe_number": 29, "onset_of_direct_absorption_at_1_per_μm_eV": 4.27, "onset_above_band_gap_eV": 0.22, "onset_of_direct_absorption_at_10_per_μm_eV": 4.56, "direct_absorption_at_589_nm_per_μm": 0, "efficiency_of_an_ideal_solar_cell_0.5_μm_thick_by_direct_absorption_percent": 0.0}, "structure": {"cell": {"a": 4.561, "b": 7.688, "c": 6.343, "beta": 95.15}, "sites": [["Tl", "2i", 0, 0.2639, 0], ["Ba", "1g", 0.5, 0, 0.5], ["Ti", "1h", 0.5, 0.5, 0.5], ["F", "2m", -0.0025, 0, 0.2622], ["F", "2n", 0.1461, 0.5, 0.3361], ["F", "4o", 0.3903, 0.3174, 0.6792]], "relaxed_in": "r²SCAN", "starting_structure": "a calculated one from the Alexandria database"}, "ground_state": {"method": "r²SCAN", "program": "dft", "energy_above_hull_meV_per_atom": 80, "magnetic_order": "none"}, "notes_on_the_results": {"notes": ["Every transition is moved up by 0.97 eV, which makes the least direct gap 4.16 eV, as in HSE06. The band gap in HSE06 is 4.05 eV, and without phonons nothing is absorbed between the two.", "The transition across r²SCAN's least direct gap, at a point near k = (0.37, 0, −0.32), is weak: its Kane energy 2|p|²/m is 0.03 eV, as a mean over polarisations. The first transition at that point whose mean Kane energy is 1 eV or more lies 2.18 eV higher.", "Some polarisation reaches 1 per μm at 4.17 eV, and at 4.39 eV all of them do, a spread of 0.21 eV. The first polarisation lies along b and the last at 34° from a, 90° apart.", "Up to 11 eV, the mean ε₂, smoothed by 0.1 eV, has peaks of 0.87 at 4.9 eV, 3.2 at 7.2 eV, 2.6 at 8.0 eV and 3.0 at 9.7 eV.", "Spin–orbit coupling, which is left out, narrows the least direct gap by 0.06 eV, and may move the onsets by as much."]}, "run_times": {"this_property": ["HSE06 single point with band energies (12 atoms, 24 k-points, bands at 8 k-points): 13 s on 16 vCPUs (Intel Xeon).", "r²SCAN single point with independent-particle optics (12 atoms, 72 k-points, 106 bands, k·p interpolation between the k-points): 98 s on 4 vCPUs (Intel Xeon).", "r²SCAN single point with independent-particle optics (12 atoms, 72 k-points, 1 k-point for the optics, 32 empty bands): 28 s on 4 vCPUs (Intel Xeon).", "Together these used 12 vCPU-minutes."]}}